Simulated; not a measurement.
{"formula": "Co2CrS4", "space_group": "Imma", "property": "altermagnetism and spin splitting", "method": {"name": "r²SCAN", "program": "dft", "known_error": "Its classing of a given order agreed with a second analysis for all 137 antiferromagnets in our tests, so it is as sure as the calculated order and structure."}, "notes": ["These values belong to the calculated collinear order, which may well not be the real one, and another order would have others.", "The remaining notes are on the crystal's structure and ground state.", "r²SCAN's large moments can open a gap in a chalcogenide or pnictide of Fe, Co or Ni that is really a metal, as FeSe is, though a real gap may also be over twice as wide.", "r²SCAN can choose the wrong magnetic order, or give one to a crystal that really has none."], "values": {"is_altermagnet": false, "largest_spin_moment_within_a_sphere_μB": 2.64, "best_other_order_less_best_altermagnet_meV_per_magnetic_atom": -11}, "structure": {"cell": {"a": 6.831, "b": 6.86, "c": 9.707}, "sites": [["Co", "4a", 0, 0, 0], ["Co", "4e", 0, 0.25, 0.6251], ["Cr", "4c", 0.25, 0.25, 0.25], ["S", "8h", 0, 0.0123, 0.2355], ["S", "8i", 0.2231, 0.25, 1.0045]], "relaxed_in": "r²SCAN", "starting_structure": "a calculated one from the Alexandria database"}, "ground_state": {"method": "r²SCAN", "program": "dft", "energy_above_hull_meV_per_atom": 35, "magnetic_order": "antiferromagnetic"}, "notes_on_the_results": {"notes": ["In the calculated order, spins are parallel out to 3.42 Å, and opposed in 2/3 of the Co2–Cr pairs at 4.02 Å and in none of the Co2–Co2 pairs at 4.19 Å. An element's sites are numbered as they come in the structure. The real crystal's pattern can be another.", "It isn't an altermagnet, since a translation takes one spin's atoms to the other's, which makes the two spins' bands the same at every k-point. Of the orders that were searched, the best altermagnet lies 11 meV per magnetic atom higher. That compares the best order of each sort on the structure and k-points of the search's rougher runs, and so leaves out what each gains by relaxing."]}}